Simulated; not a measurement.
{"material": "amorphous SiO₂/largely crystalline HfO₂ with an oxide layer of 50% Ce and 50% In", "family": "dipole layers between amorphous silica and largely crystalline hafnia", "design": {"dopant": "Ce", "codopant": "In", "share": 50}, "added_cations_1e14_per_cm2": {"Ce": 3.63, "In": 3.63}, "method": "Learned potentials made this structure. NEP89 quenched the two films, and PET-MAD relaxed them, and then, with every mass set to 25 u, melted the middle of the stack at 5000 K, held it at 3200 K for 4.5 ps, cooled it to 1400 K in 9 ps and then to 100 K, and relaxed it. r²SCAN at 500 eV (PAW, Γ point, dipole correction) then relaxed it for up to 12 steps, towards 0.12 eV/Å. Atoms tagged 0 stayed where the potentials put them, and those tagged 2 moved as one body. The undoped stacks' and crystalline oxides' values were calculated beforehand in the DFT code, with the same PAW files. A threshold shift is the vacuum step of a blank, which is the same stack with a layer of HfO₂, less this stack's.", "check_against_measurements": "This method missed its check: for six elements, differences between mean shifts were 0.32 V off, where 0.25 was allowed and predicting no change gives 0.44. That supports a large change's direction, and not its size. The other quantities are unchecked. No measured shift was compared for Ce. No measured shift was compared for In.", "limits": "There is no silicon channel, gate metal or fixed charge, and the layer was put at the interface by hand. The potentials have no explicit long-range electrostatics. PET-MAD's energies favour large dipoles more than r²SCAN's do, so it probably exaggerates differences between layers. The slab's free faces can set its gap. The melt's height is fixed by an assumed volume for each oxide, which the added thickness mostly repeats.", "note": "This is one small glass. Its step scatters from glass to glass by 0.6 to 1.2 V, depending on the layer, so only the mean of many is a prediction. A state's shares are as the DFT code divides it among the atoms, and another division would give other shares.", "zero_of_the_shifts": "The blank only adds HfO₂ to HfO₂, which should shift nothing, yet its vacuum step lies 0.26 ± 0.05 V from that of the stack with no layer, for an unknown cause. So the zero of these shifts is unsure by about that much, and those from the blank were mostly more negative than the measured ones.", "threshold_shift_of_all_cells_V": {"mean": -0.339, "standard_error": 0.061, "cells": 121, "mean_from_the_stack_with_no_layer": -0.083}, "r2SCAN": {"vacuum_step_hafnia_less_silica_eV": -1.4, "slab_gap_eV": 1.686, "highest_filled_state_shares": {"Si": 0.0, "O": 0.95, "Hf": 0.05, "In": 0.0, "Ce": 0.0}, "lowest_empty_state_shares": {"Si": 0.0, "O": 0.04, "Hf": 0.0, "In": 0.0, "Ce": 0.95}, "threshold_shift_V": -0.073, "largest_force_left_eV_per_angstrom": 0.07, "dopants": {"Ce": {"effective_coordination_number": 4.93, "oxygen_bond_angstrom": 2.225, "share_of_its_oxygens_on_Si": 0.12, "share_of_its_oxygens_on_Hf": 0.76}, "In": {"effective_coordination_number": 4.26, "oxygen_bond_angstrom": 2.092, "share_of_its_oxygens_on_Si": 0.33, "share_of_its_oxygens_on_Hf": 0.72}}, "Si_O_Si_bridges": 43, "oxygens_on_one_Si": 10, "O_O_bonds": 0}, "structure_from_the_learned_potentials": {"cell_angstrom": [10.5, 10.5, 29.0], "elements": "Si Si O O O O O Si O O Si O O O Si O O O Si O O Si Si O O O O Si O O O O Si O Si O Si O Si O O O O O Si O Si Si Si O O Si Si O O O O O O Si O O O O O Si O Si Si O Si O O O O Hf O Hf Hf Hf O O O O O O Hf Hf Hf O O O Hf Hf Hf O O O O O Hf O O O O Hf Hf O O Hf O Hf O O O Hf Hf O O O Hf Hf O O Hf O Hf Hf O Hf O Hf O O O O O O O O O O O O O O In In In Ce O O O Ce In O O Ce O O O O O Ce O O", "tags": "0001110101000000110010010001101100011110110111111000000001011011000101102221221221121121121221121121222211112222121212121211112221221111111122221111111111111111111111", "positions_angstrom": [[7.484, 8.54, 6.147], [7.099, 0.85, 6.136], [1.597, 6.34, 5.805], [8.693, 0.137, 11.543], [5.24, 4.391, 12.065], [8.309, 8.226, 10.738], [4.735, 9.194, 8.814], [1.468, 8.031, 11.117], [6.748, 2.186, 5.269], [9.96, 2.523, 11.459], [2.865, 2.581, 6.272], [6.34, 3.605, 7.38], [8.898, 7.745, 6.194], [1.711, 3.65, 5.835], [1.023, 4.974, 6.446], [5.766, 0.5, 7.036], [2.632, 4.369, 12.777], [6.555, 6.688, 11.842], [5.43, 6.338, 5.911], [4.28, 2.982, 5.632], [6.236, 1.169, 11.949], [6.027, 9.98, 8.286], [9.657, 0.68, 7.966], [9.176, 6.04, 16.547], [5.428, 6.012, 7.526], [2.886, 7.628, 7.762], [1.308, 4.886, 8.049], [3.714, 4.777, 11.588], [1.057, 6.599, 10.453], [9.919, 5.189, 6.255], [6.462, 0.262, 9.62], [0.069, 4.389, 13.898], [6.574, 5.019, 8.163], [10.076, 2.051, 8.76], [5.82, 3.424, 5.839], [1.642, 2.383, 10.105], [7.43, 0.246, 12.555], [7.846, 4.399, 12.38], [1.727, 4.579, 14.145], [6.456, 7.503, 5.481], [4.197, 1.545, 10.085], [10.239, 4.493, 9.86], [7.07, 8.876, 7.695], [2.135, 8.034, 12.588], [6.623, 5.008, 11.476], [6.618, 4.867, 9.815], [7.758, 7.778, 12.199], [5.295, 0.568, 10.758], [9.302, 9.503, 10.56], [3.097, 2.569, 7.872], [2.08, 8.963, 5.676], [1.762, 10.338, 6.506], [2.645, 7.499, 6.157], [8.332, 1.097, 7.156], [2.472, 10.2, 7.95], [7.482, 9.965, 5.336], [10.321, 6.966, 8.205], [2.578, 8.694, 10.142], [4.007, 6.961, 5.468], [0.504, 5.771, 9.18], [7.053, 9.148, 12.904], [2.395, 1.121, 5.751], [9.409, 10.004, 9.042], [3.503, 4.037, 10.153], [0.201, 0.15, 6.836], [9.241, 6.435, 7.084], [7.943, 5.784, 7.776], [0.104, 2.894, 10.037], [3.154, 8.936, 8.684], [0.23, 9.062, 11.127], [3.116, 2.613, 9.504], [5.884, 4.93, 5.183], [5.637, 4.277, 21.8], [5.64, 7.777, 21.794], [8.165, 0.784, 21.995], [8.566, 10.268, 18.019], [8.162, 7.782, 21.992], [4.381, 0.777, 23.378], [0.899, 0.695, 19.392], [9.631, 4.279, 23.39], [2.911, 7.774, 21.985], [8.34, 3.561, 15.045], [0.048, 1.78, 14.478], [0.39, 0.79, 21.796], [6.826, 0.823, 18.006], [4.567, 9.805, 18.955], [4.382, 4.275, 23.383], [7.95, 6.083, 18.318], [0.228, 7.632, 19.708], [5.671, 2.529, 23.758], [6.66, 6.364, 15.137], [0.386, 4.277, 21.807], [9.631, 7.78, 23.378], [9.964, 7.951, 16.575], [5.747, 4.13, 19.542], [3.231, 2.523, 23.812], [1.621, 4.564, 17.918], [7.062, 4.358, 18.082], [0.422, 9.532, 23.741], [9.538, 5.839, 19.61], [1.799, 9.528, 22.273], [0.389, 7.776, 21.796], [2.915, 0.78, 21.987], [3.232, 9.525, 23.799], [1.379, 9.395, 20.097], [2.492, 7.977, 14.641], [5.606, 8.014, 19.629], [9.818, 3.359, 18.34], [8.481, 6.035, 23.811], [9.634, 0.781, 23.381], [5.642, 0.787, 21.798], [1.795, 2.527, 22.286], [3.836, 7.253, 19.481], [5.67, 9.528, 23.745], [1.585, 6.055, 20.11], [7.047, 6.03, 22.283], [9.296, 2.742, 13.262], [8.162, 4.28, 22.004], [9.489, 0.698, 19.449], [3.232, 6.03, 23.809], [2.865, 6.391, 18.083], [7.05, 9.532, 22.282], [1.479, 2.547, 20.112], [8.828, 7.174, 13.204], [5.74, 0.86, 19.67], [0.464, 8.527, 14.993], [4.38, 7.774, 23.373], [1.794, 6.024, 22.286], [8.484, 9.531, 23.81], [0.499, 4.314, 19.635], [0.421, 6.032, 23.757], [7.047, 2.531, 22.288], [5.477, 10.157, 16.001], [4.256, 4.864, 18.217], [6.839, 2.551, 20.227], [6.874, 9.596, 20.153], [8.881, 1.355, 16.611], [9.08, 8.187, 18.638], [3.506, 7.734, 16.632], [6.658, 6.07, 20.087], [8.483, 2.53, 23.817], [5.67, 6.029, 23.75], [0.423, 2.527, 23.76], [2.911, 4.276, 22.0], [1.03, 7.374, 17.87], [8.274, 9.011, 16.268], [4.439, 7.952, 12.009], [3.608, 9.945, 17.111], [0.635, 0.144, 15.49], [10.199, 3.432, 16.372], [3.721, 6.314, 11.179], [1.999, 3.524, 15.385], [4.619, 9.816, 11.436], [3.286, 3.028, 17.324], [8.343, 5.536, 14.317], [4.526, 2.428, 19.15], [4.98, 2.573, 16.153], [6.864, 1.753, 15.951], [2.237, 1.048, 17.771], [2.576, 9.988, 15.322], [4.428, 7.979, 14.045], [6.488, 7.486, 17.91], [7.918, 1.178, 13.785], [6.079, 8.188, 15.626], [0.089, 9.946, 17.397], [1.979, 6.046, 14.787]]}, "structure_after_r2SCAN": {"cell_angstrom": [10.5, 10.5, 29.0], "elements": "Si Si O O O O O Si O O Si O O O Si O O O Si O O Si Si O O O O Si O O O O Si O Si O Si O Si O O O O O Si O Si Si Si O O Si Si O O O O O O Si O O O O O Si O Si Si O Si O O O O Hf O Hf Hf Hf O O O O O O Hf Hf Hf O O O Hf Hf Hf O O O O O Hf O O O O Hf Hf O O Hf O Hf O O O Hf Hf O O O Hf Hf O O Hf O Hf Hf O Hf O Hf O O O O O O O O O O O O O O In In In Ce O O O Ce In O O Ce O O O O O Ce O O", "tags": "0001110101000000110010010001101100011110110111111000000001011011000101102221221221121121121221121121222211112222121212121211112221221111111122221111111111111111111111", "positions_angstrom": [[7.484, 8.54, 6.147], [7.099, 0.85, 6.136], [1.597, 6.34, 5.805], [8.736, 0.175, 11.428], [5.228, 4.492, 12.037], [8.292, 8.254, 10.646], [4.735, 9.194, 8.814], [1.467, 8.025, 11.078], [6.748, 2.186, 5.269], [9.953, 2.526, 11.397], [2.865, 2.581, 6.272], [6.34, 3.605, 7.38], [8.898, 7.745, 6.194], [1.711, 3.65, 5.835], [1.023, 4.974, 6.446], [5.766, 0.5, 7.036], [2.612, 4.644, 12.65], [6.571, 6.761, 11.799], [5.43, 6.338, 5.911], [4.28, 2.982, 5.632], [6.3, 1.273, 11.886], [6.027, 9.98, 8.286], [9.657, 0.68, 7.966], [9.209, 6.312, 16.311], [5.428, 6.012, 7.526], [2.886, 7.628, 7.762], [1.308, 4.886, 8.049], [3.742, 4.93, 11.479], [1.095, 6.586, 10.424], [9.919, 5.189, 6.255], [6.462, 0.28, 9.606], [0.062, 4.606, 13.768], [6.574, 5.019, 8.163], [10.076, 2.051, 8.76], [5.82, 3.424, 5.839], [1.664, 2.452, 10.105], [7.503, 0.34, 12.447], [7.865, 4.49, 12.315], [1.717, 4.804, 14.021], [6.456, 7.503, 5.481], [4.254, 1.684, 10.058], [10.219, 4.509, 9.838], [7.07, 8.876, 7.695], [2.176, 8.006, 12.513], [6.617, 5.09, 11.444], [6.611, 4.888, 9.801], [7.766, 7.854, 12.124], [5.312, 0.679, 10.732], [9.323, 9.496, 10.5], [3.097, 2.569, 7.872], [2.08, 8.963, 5.676], [1.762, 10.338, 6.506], [2.645, 7.499, 6.157], [8.332, 1.097, 7.156], [2.472, 10.2, 7.95], [7.482, 9.965, 5.336], [10.321, 6.966, 8.205], [2.569, 8.734, 10.134], [4.007, 6.961, 5.468], [0.503, 5.774, 9.166], [7.082, 9.251, 12.806], [2.395, 1.121, 5.751], [9.444, 9.963, 8.983], [3.499, 4.147, 10.079], [0.201, 0.15, 6.836], [9.241, 6.435, 7.084], [7.943, 5.784, 7.776], [0.119, 2.919, 9.998], [3.154, 8.936, 8.684], [0.223, 9.036, 11.109], [3.131, 2.697, 9.487], [5.884, 4.93, 5.183], [5.74, 4.57, 21.512], [5.742, 8.07, 21.505], [8.268, 1.077, 21.706], [8.587, 10.487, 17.839], [8.265, 8.075, 21.703], [4.484, 1.07, 23.089], [0.939, 0.973, 19.129], [9.733, 4.572, 23.101], [3.014, 8.067, 21.696], [8.341, 3.718, 14.938], [0.076, 2.02, 14.371], [0.493, 1.083, 21.507], [6.857, 1.058, 17.744], [4.617, 10.094, 18.713], [4.485, 4.568, 23.094], [8.029, 6.376, 18.099], [0.309, 7.92, 19.428], [5.774, 2.822, 23.469], [6.634, 6.518, 14.948], [0.489, 4.57, 21.518], [9.734, 8.073, 23.09], [10.01, 8.23, 16.313], [5.816, 4.415, 19.263], [3.334, 2.816, 23.523], [1.671, 4.811, 17.663], [7.137, 4.658, 17.832], [0.525, 9.825, 23.452], [9.641, 6.113, 19.347], [1.902, 9.821, 21.984], [0.491, 8.069, 21.507], [3.018, 1.073, 21.698], [3.335, 9.818, 23.51], [1.473, 9.684, 19.805], [2.558, 8.147, 14.526], [5.676, 8.302, 19.365], [9.876, 3.554, 18.191], [8.584, 6.328, 23.522], [9.737, 1.074, 23.092], [5.744, 1.08, 21.51], [1.898, 2.82, 21.997], [3.933, 7.507, 19.23], [5.773, 9.821, 23.456], [1.683, 6.349, 19.822], [7.15, 6.323, 21.994], [9.29, 2.934, 13.138], [8.265, 4.574, 21.715], [9.537, 0.923, 19.236], [3.335, 6.323, 23.52], [2.915, 6.645, 17.868], [7.152, 9.825, 21.993], [1.578, 2.817, 19.834], [8.869, 7.309, 13.121], [5.794, 1.158, 19.409], [0.545, 8.802, 14.762], [4.482, 8.068, 23.084], [1.897, 6.318, 21.997], [8.586, 9.824, 23.521], [0.586, 4.585, 19.382], [0.524, 6.325, 23.468], [7.15, 2.824, 21.999], [5.547, 10.444, 15.711], [4.315, 5.133, 17.946], [6.912, 2.836, 19.933], [6.984, 9.893, 19.845], [8.946, 1.62, 16.472], [9.132, 8.43, 18.394], [3.587, 7.994, 16.45], [6.745, 6.363, 19.822], [8.586, 2.823, 23.528], [5.773, 6.322, 23.461], [0.526, 2.82, 23.471], [3.014, 4.569, 21.712], [1.087, 7.641, 17.589], [8.318, 9.286, 16.022], [4.452, 8.081, 11.862], [3.718, 10.219, 16.85], [0.799, 0.401, 15.325], [10.202, 3.53, 16.211], [3.854, 6.433, 10.974], [2.024, 3.684, 15.182], [4.558, 9.99, 11.437], [3.341, 3.316, 17.051], [8.388, 5.712, 14.284], [4.588, 2.703, 18.868], [5.033, 2.826, 15.891], [6.866, 1.902, 15.7], [2.212, 1.341, 17.416], [2.698, 10.197, 15.065], [4.473, 8.114, 13.898], [6.566, 7.786, 17.657], [8.028, 1.286, 13.653], [6.166, 8.396, 15.388], [0.122, 10.181, 17.184], [1.969, 6.229, 14.76]]}, "run_times": ["melt and quench of 2 cells with the learned potential PET-MAD, 64 runs (166 atoms): 2,064 to 6,425 s each on 4 vCPUs (AMD EPYC, Intel Xeon).", "r²SCAN relaxation, 127 runs (166 atoms): 439 to 4,465 s each on 16 vCPUs (AMD EPYC, Intel Xeon).", "HSE06 single point, 4 runs (166 atoms): 802 to 1,595 s each on 16 vCPUs (AMD EPYC, Intel Xeon).", "r²SCAN relaxation, with no result as it passed its time limit: 21,604 s on 16 vCPUs (AMD EPYC)."]}